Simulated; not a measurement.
{"material": "amorphous Al₆₁Si₂₅Ti₁₄ oxide", "nominal_atomic_percent": {"Al": 22.63, "O": 62.89, "Si": 9.28, "Ti": 5.19}, "how_its_cells_were_made": "The learned potential PET-MAD-S 1.6 cooled 6 melts of about 97 atoms (starting temperature 3300 to 4200 K) at 72 to 92 K/ps, with its pressure corrected to DFT's, to 45% of their starting temperature, and then to 300 K in a few ps. VASP, in r²SCAN+rVV10 without spin, then relaxed each glass's atoms and volume at 0 K. Springs kept the hot anions from pairing. So fast a quench leaves more disorder than a real glass has, and the composition may really crystallise or unmix.", "cell": "Number 5 of 6. One cell's values scatter about the glass's.", "atoms_in_the_cell": {"Al": 22, "O": 61, "Si": 9, "Ti": 5}, "structure": {"method": "A learned potential's quench, last relaxed in r²SCAN+rVV10 by our DFT code.", "cubic_cell_side_angstrom": 10.27, "positions_angstrom": {"Al": [[4.93, 10.2, 5.14], [7.7, 5.21, 4.97], [7.49, 2.44, 0.03], [6.8, 10.09, 0.13], [0.38, 6.0, 9.65], [3.34, 6.13, 1.34], [8.3, 7.18, 3.11], [4.88, 4.95, 3.87], [9.63, 2.94, 5.99], [6.75, 2.65, 3.07], [9.52, 0.83, 1.26], [9.23, 4.44, 2.1], [1.93, 1.95, 0.71], [5.33, 8.05, 3.33], [0.79, 2.51, 3.5], [0.57, 5.01, 6.55], [1.74, 4.94, 4.13], [3.03, 2.42, 8.14], [8.7, 8.0, 9.03], [4.3, 0.58, 2.23], [3.82, 9.94, 9.97], [9.91, 9.82, 6.77]], "O": [[8.02, 7.08, 4.93], [3.13, 3.2, 0.74], [6.37, 7.56, 7.17], [6.84, 7.82, 2.33], [4.68, 1.64, 4.92], [10.19, 1.15, 7.31], [9.68, 1.9, 4.47], [7.57, 3.9, 8.85], [6.78, 1.01, 9.07], [8.66, 8.93, 7.59], [5.71, 10.25, 6.9], [1.58, 2.07, 9.2], [0.99, 8.75, 6.75], [4.43, 9.65, 3.45], [4.45, 7.52, 1.74], [4.95, 8.68, 9.21], [2.39, 9.08, 9.39], [4.38, 6.21, 9.98], [9.27, 2.18, 9.77], [8.29, 5.44, 3.16], [3.47, 6.98, 7.33], [3.37, 4.12, 8.29], [5.61, 2.71, 7.47], [7.4, 8.49, 10.07], [0.04, 7.76, 9.82], [2.2, 6.23, 2.83], [6.4, 4.06, 4.07], [9.98, 7.38, 2.74], [4.13, 1.08, 8.75], [2.38, 1.83, 3.76], [6.73, 4.95, 6.48], [1.14, 5.8, 8.07], [1.06, 3.61, 5.28], [4.51, 4.81, 2.06], [0.53, 4.21, 2.92], [3.74, 9.08, 6.0], [1.98, 5.86, 0.15], [7.98, 3.19, 1.8], [5.82, 3.15, 0.19], [0.05, 3.56, 7.65], [0.17, 10.17, 0.11], [8.75, 6.28, 8.63], [0.53, 1.98, 1.77], [9.24, 4.74, 5.71], [5.08, 2.23, 2.38], [8.85, 9.84, 5.33], [9.41, 10.21, 2.79], [2.97, 0.59, 1.05], [6.91, 5.91, 0.28], [6.26, 8.99, 4.79], [2.76, 2.1, 6.49], [1.77, 8.46, 4.15], [1.73, 8.39, 1.5], [9.41, 5.02, 0.35], [7.26, 1.2, 3.86], [5.24, 10.07, 0.89], [8.0, 2.55, 6.57], [3.44, 4.08, 4.5], [4.94, 6.61, 4.25], [7.78, 0.89, 1.01], [1.5, 6.12, 5.46]], "Si": [[6.98, 3.59, 7.23], [3.27, 2.43, 5.0], [1.27, 7.65, 2.86], [5.61, 1.19, 7.97], [0.05, 2.2, 8.55], [1.13, 8.9, 0.08], [8.72, 0.6, 4.05], [4.64, 3.38, 1.22], [8.03, 5.26, 9.63]], "Ti": [[4.78, 8.3, 7.42], [5.78, 7.37, 0.44], [3.03, 5.76, 8.71], [2.21, 7.91, 5.84], [7.46, 8.44, 5.99]]}}, "density": {"method": "The volume that VASP's r²SCAN+rVV10 gave after the learned potential's quench.", "known_error": "It was 4% from the measured density (root mean square) in 45 oxide glasses and dense films.", "g_per_cm3": 3.16}, "thermal_conductivity": {"method": "Calculated by the harmonic theory of Allen and Feldman, in r²SCAN+rVV10 without spin, by our plane-wave PAW DFT code. That relaxed the cell's atoms again at its volume, to 0.003 eV/Å, and found its force constants by perturbation theory, at 500 eV and Γ. They were interpolated to 4×4×4 wavevectors, with the long-ranged forces of the Born charges. A mode's diffusivity sums its couplings to the others by the heat flux, and we gave that sum's delta function a Gaussian's standard deviation of 1.5 meV, which is four spacings of the lower half of the modes. The modes have Bose–Einstein statistics, and the structure is frozen at every temperature. Anharmonicity, the long free paths of sound waves, any electrons' heat and a film's interfaces are left out.", "known_error": "It usually reads low, and it failed its check on films. For about 55 bulk oxide glasses at room temperature, it gave a median 0.8 of the measured value, and 0.65 to 1.1 for eight in ten. About a quarter of those were measured as diffusivities, which we multiplied by our own heat capacities. For 19 oxide and nitride films the median was 0.8 too, but that range was 0.5 to 1.6, and it predicted the changes between one laboratory's films no better than assuming none. In–Zn and In–Ga–Zn oxides read 0.45 to 0.75, and no oxide of Hf or Zr could be checked. Other temperatures are nearly unchecked, and the cold values can be much lower still, as Si₃N₄'s was at 100 K.", "cautions": ["Some of these results are doubtful; see the notes after them."], "at_300_k_w_per_m_k": 1.28, "along_x_y_and_z_at_300_k_w_per_m_k": [1.35, 1.23, 1.26], "by_temperature_w_per_m_k": {"100 K": 0.528, "150 K": 0.806, "200 K": 1.02, "250 K": 1.17, "300 K": 1.28, "400 K": 1.43, "500 K": 1.52, "600 K": 1.57}, "notes_on_the_results": {"cautions": ["In this cell, halving or doubling the Gaussian changes the value at 100 K by 10%."]}}, "dielectric_response": {"method": "Perturbation theory in r²SCAN+rVV10 by our DFT code, on a shifted 2×2×2 mesh, with the ions' part from the harmonic modes at Γ. One soft mode can dominate that part in a cell.", "known_error": "These weren't themselves checked against measurements. In 356 oxide cells both constants were a median 2% above those of a method in VASP, whose static constant erred by about 25% against measured oxides. That one was 1.6 to 1.8 times too high for five of nine films with much La or Zr, and only 0.4 to 0.6 of the four highest measured constants, those of Nb₂O₅, SrTa₂O₆, LaLuO₃ and a bismuth borate.", "electronic_dielectric_constant": 3.05, "static_dielectric_constant": 8.82, "mean_born_charges_e": {"Al": 2.9, "O": -1.88, "Si": 3.32, "Ti": 4.22}}, "run_times": ["r²SCAN+rVV10 relaxation, perturbation theory with a field and Allen–Feldman sums in our DFT code (97 atoms): 446 s on 16 vCPUs (AMD EPYC)."]}